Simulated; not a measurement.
{"formula": "LaNiC2", "space_group": "Amm2", "property": "sound speeds, the Debye temperature, and rough estimates of the thermal conductivity", "method": {"name": "Christoffel's equation for sound, starting from the crystal as relaxed in LDA", "program": "dft", "run_in": "LDA", "by_quantity": ["Debye temperature, longitudinal speed of sound, transverse speed of sound: LDA, from the elastic constants"], "in_general": "The elastic constants, from strained cells in the ground state's own method, give the speeds and the Debye temperature. Cahill's model gives the conductivity of a glass, and Slack's formula a rough one for the crystal, with no scattering calculated and the anharmonicity guessed from Poisson's ratio. In our test on 51 measured crystals, with r²SCAN's elastic constants, Slack's was typically off by a factor of 2.6, either way. The ground state's own program gives the stresses. Our own scripts fit the elastic constants to them, and apply the published formulas."}, "values": {"longitudinal_sound_speed_of_a_polycrystal_in_km/s": 6.3, "shear_sound_speed_of_a_polycrystal_in_km/s": 3.56, "Debye_mean_of_the_sound_speeds_in_km/s": 3.93, "highest_sound_speed_in_any_direction_in_km/s": 7.1, "lowest_sound_speed_in_any_direction_in_km/s": 3.19, "acoustic_impedance_of_a_polycrystal_in_MRayl": 44.0, "Debye_temperature_from_the_elastic_constants_in_K": 495, "least_lattice_thermal_conductivity_at_300_K_by_Cahill's_model_in_W/(m_K)": 1.13, "lattice_thermal_conductivity_at_300_K_by_Slack's_formula_in_W/(m_K)": null}, "structure": {"cell": {"a": 3.929, "b": 4.491, "c": 5.972}, "sites": [["La", "2a", 0, 0, 0], ["Ni", "2b", 0.5, 0, 0.3893], ["C", "4e", 0.5, 0.151, 0.6997]], "relaxed_in": "LDA", "starting_structure": "a calculated one from the Materials Project"}, "notes_on_the_results": {"notes": ["Sound, from the elastic constants by the DFT code's LDA: in a polycrystal 6.30 km/s lengthwise and 3.56 in shear, from a bulk modulus of 160 GPa, a shear modulus of 88.3 GPa and a density of 6.98 g/cm³. Its acoustic impedance is 44.0 MRayl.", "The three waves' speeds in km/s are 5.55, 3.57 and 3.26 along a; 6.94, 4.19 and 3.26 along b; 6.27, 4.19 and 3.57 along c. Over all directions they range from 3.19 to 7.10.", "Debye temperature: 495 K, from a mean speed of 3.93 km/s, which is over the single crystal's directions and weights the slowest waves most.", "Cahill's model gives 1.13 W/(m K) at 300 K for the conductivity that its lattice would have as a glass, which is roughly the least that it could have.", "In LDA it is a metal, whose electrons carry and scatter heat, so Slack's estimate is left out."]}, "run_times": {"this_calculation": ["LDA relaxation in a fixed cell for the elastic constants, 6 runs (4 atoms, 7,600 k-points): from 79 s to 1.7 min (both of those: 6 steps) on 16 vCPUs (AMD EPYC), summing to 8.8 min."]}}